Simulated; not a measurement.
{"formula": "CaLaIrCu", "space_group": "Amm2", "property": "optical response and colour of a metal", "method": {"name": "r²SCAN", "program": "dft", "known_error": "In our tests on 21 metals, its reflectance near 633 nm missed the measured one by 4 percentage points in the median, but by 19 to 28 in copper, TiN and AuAl₂, and in an earlier test by 38 in VN."}, "notes": ["The spectrum is that of independent particles, without local fields or spin–orbit coupling. The free electrons' damping isn't calculated, but taken as 0.1 eV. The transitions between bands are smeared by 0.1 eV, and their lifetimes, which would smooth peaks and dips, are left out.", "A reflectance is a flat surface's at normal incidence, and the colour is that of its mirror reflection in daylight. They and ε are means over polarisations. The film is free-standing and has that mean ε, and the sunlight is AM1.5G. The sphere is far smaller than the wavelength, and a value for a range is a mean over photon energy. The dip is the lowest clear local minimum from 390 to 750 nm, and its place is only rough.", "r²SCAN puts the filled d bands of Cu too high, so any transitions from them begin too low, in a true metal by some tenths of an eV. r²SCAN misplaces the f levels of La, so the transitions from or to them are unreliable.", "The lowest plasmon is taken as the first energy at which ε₁ rises through zero with an ε₂ under 2, or under 5 if that zero is sharp. The strongest peak of energy loss can lie far higher. Over 8 eV ε₁ often grazes zero, so the plasmon can be many eV wide, and another zero could have counted. Its energy hasn't been tested against measurement."], "values": {"unscreened_plasma_energy_of_free_electrons_eV": 3.52, "least_unscreened_plasma_energy_over_polarisations_eV": 2.5, "polarisation_of_plasmon_and_onset": "along a", "lowest_plasmon_eV": 9.31, "interband_onset_eV": null, "reflectance_percent": {"450 nm": 42, "550 nm": 53, "633 nm": 53, "650 nm": 52}, "permittivity_at_633_nm": {"ε1": 3.2, "ε2": 19}, "dip_in_reflectance": {"wavelength_nm": 420, "reflectance_percent": 40}, "interband_ε2": {"0.5 eV": 35, "0.75 eV": 35, "1 eV": 19, "1.25 eV": 19, "1.5 eV": 13, "2 eV": 18, "3 eV": 12, "5 eV": 6.1}, "colour_CIELAB": {"L*": 78, "a*": -2, "b*": 10, "C*": 10}, "sunlight_absorbed_by_an_opaque_piece_percent": 48, "daylight_through_a_10_nm_film_percent": 31, "width_of_hyperbolic_range_eV": 0.0, "absorption_of_a_small_sphere_in_water_um2_per_um3": {"400 to 700 nm": 19, "700 to 1350 nm": 5.7}, "mean_interband_ε2_from_800_to_2500_nm": 23}, "structure": {"cell": {"a": 4.623, "b": 4.145, "c": 9.944}, "sites": [["Ca", "2a", 0, 0, 0], ["La", "2b", 0.5, 0, 0.2843], ["Ir", "2b", 0.5, 0, 0.5861], ["Cu", "2a", 0, 0, 0.6976]], "relaxed_in": "r²SCAN", "starting_structure": "a calculated one from the Alexandria database"}, "ground_state": {"method": "r²SCAN", "program": "dft", "energy_above_hull_meV_per_atom": 54, "magnetic_order": "none"}, "notes_on_the_results": {"notes": ["The free electrons' plasma energy is 3.52 eV (4.6 along a, 3.0 along b and 2.5 along c). The plasmon is given for light polarised along a, where the crystal conducts best. That polarisation's ε₁ first rises through zero at 2.91 eV, but with an ε₂ of 7.0 that is too damped to count as a plasmon. The lowest zero that is sharp, or has little loss, is the plasmon at 9.31 eV.", "Up to 8 eV, the mean ε₂ of the transitions between bands has local peaks of 43 at 0.4 eV, 18 at 1.9 eV and 15 at 3.3 eV. For light polarised along a, the ε₂ of the transitions between bands is already over 1 at 0.3 eV, the lowest energy that is looked at, so no onset is given. A clear window, in which it stays under 1 just above the plasmon, is looked for only where the plasmon lies under 5 eV.", "At 633 nm, by axis, ε is −7.6 + 17i along a, 5.2 + 22i along b and 12 + 17i along c. Depending on the polarisation, it reflects 61% along a, 52% along b and 46% along c, a contrast of 16 points by the unrounded values.", "The absorption of a small sphere of it in water has no strong, clear peak between 0.5 and 5 eV, but rises to 84 μm² per μm³ by 5 eV. The sphere's plasmon needs ε₁ near −3.5 and a small ε₂.", "From 0.38 eV to 2.90 eV, ε₁ is negative for one polarisation and positive for another, and that is the widest of several such stretches. But to count as hyperbolic it has to be larger in size than ε₂ in both, and no such range is 0.05 eV wide. Within that stretch it comes nearest at 1.04 eV, where ε is −28 + 30i along a, 3.2 + 12i along b and 16 + 15i along c.", "The remaining notes are on the crystal's structure and ground state.", "Another structure of this formula, one from OQMD in space group Amm2 too but with its atoms arranged differently, lies 50 meV per atom below the crystal."]}, "run_times": {"this_property": ["r²SCAN single point with independent-particle optics (4 atoms, 756 k-points, 378-point k-mesh for the optics, 80 bands, k·p interpolation between the k-points): 74 s on 4 vCPUs (Intel Xeon)."]}}